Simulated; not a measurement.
{"formula": "AgCl2F2", "space_group": "P4/mbm", "property": "electric field gradients and quadrupole couplings", "method": {"name": "r²SCAN+rVV10", "program": "dft", "known_error": "In our tests on 74 crystals, none a known magnet or with a U, 83 quadrupole couplings lay typically 10% from the measured ones, but small ones can be far off, and in four salts with nearly degenerate d orbitals Fe's Mössbauer splittings were mostly 1.6 to 3 times too large."}, "notes": ["The gradients are for atoms at rest. Vzz is the tensor's principal value of largest size. A coupling is the size of eQVzz/h, for the isotope's tabulated quadrupole moment Q (Stone, IAEA, INDC(NDS)-0833, 2021).", "The gradients are those of the magnetic state, whose order, uneven filling of the orbitals or slight distortion can give a site a gradient or an asymmetry that the structure's symmetry forbids. Where it makes a site's atoms differ, the largest is given. An NQR line leaves out the hyperfine field of that order, which would split it.", "The remaining notes are on the crystal's structure and ground state.", "Without a U, the gap in r²SCAN+rVV10 of a compound with moments on an open d shell can be several times too narrow.", "r²SCAN+rVV10 can choose the wrong magnetic order, or give one to a crystal that really has none."], "values": {"sites": {"Ag": {"Vzz_1e21_V_per_m2": -4.73, "asymmetry": 0.0}, "Cl": {"Vzz_1e21_V_per_m2": 55.0, "asymmetry": 0.06, "Vzz_axis": "at right angles to c (towards a neighbouring Cl)", "isotope": "35Cl", "quadrupole_coupling_size_MHz": 109, "highest_NQR_line_MHz": 54.4}, "F": {"Vzz_1e21_V_per_m2": 20.2, "asymmetry": 0.03}}}, "structure": {"cell": {"a": 5.674, "c": 5.631}, "sites": [["Ag", "2a", 0, 0, 0], ["Cl", "4h", 0.1243, 0.6243, 0.5], ["F", "4g", 0.3119, 0.8119, 0]], "relaxed_in": "r²SCAN+rVV10", "starting_structure": "a calculated one from the Alexandria database"}, "ground_state": {"method": "r²SCAN+rVV10", "program": "dft", "energy_above_hull_meV_per_atom": 78, "magnetic_order": "antiferromagnetic"}, "notes_on_the_results": {"notes": ["Among the atoms of Cl, Vzz lies along 2 different directions.", "By Löwdin's projections, Cl's p orbital along the axis of Vzz holds 1.07 electrons, and the two across it 1.97 each on average. These counts move charge from anions to cations, so they compare only between sites with like neighbours, and to about 0.03 electron. In our tests such counts followed large changes of a gradient, but not always those of about 10%."]}, "run_times": {"this_property": ["r²SCAN+rVV10 single point with electric field gradients (10 atoms, 200 k-points, spin-polarised): 17 s on 16 vCPUs (Intel Xeon).", "r²SCAN+rVV10 single point (10 atoms, 200 k-points, spin-polarised): 26 s on 16 vCPUs (Intel Xeon).", "Together these used 11 vCPU-minutes."]}}